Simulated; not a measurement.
{"formula": "SrMg2Ga", "space_group": "Cmcm", "property": "relaxed structure and formation energy", "method": {"name": "r²SCAN", "program": "dft", "known_error": "On alloys and other crystals with few anions or none in our tests, it missed measured formation enthalpies by 0.05 eV per atom and volumes by 1.5% on average. Its competing phases and elements may have used any of our builds. Put on one zero, their energies agreed within 0.13 meV per atom in nine of ten, but about one magnetic run in fifty ended in another state."}, "notes": ["A learned potential took the relaxation's first steps, and DFT finished it. No distortion of lower symmetry was looked for, except any that an order of spins or orbitals brings, so the crystal may be unstable against one.", "The hull is built from a list of measured and predicted phases of these elements, in the same method. Most of those were relaxed by a learned potential and then loosely by DFT, which in a few left the potential's cell as it was.", "The states at the Fermi level are averaged over about 0.1 eV.", "The formation energy is relative to fcc Sr (ferromagnetic in r²SCAN, unlike the real metal; the moments lower that metal by about 8 meV per Sr atom), hcp Mg and α-Ga.", "Our list of phases has no other structure of this formula, so none was compared."], "structure": {"cell": {"a": 4.582, "b": 11.635, "c": 7.94}, "sites": [["Sr", "4c", 0, 0.0618, 0.25], ["Mg", "8f", 0, 0.346, 0.0586], ["Ga", "4c", 0, 0.7787, 0.25]], "relaxed_in": "r²SCAN", "before_relaxation": {"source": "a calculated one from the Alexandria database", "space_group": "Cmcm", "cell": {"a": 4.612, "b": 11.576, "c": 8}, "sites": [["Sr", "4c", 0, 0.0637, 0.25], ["Mg", "8f", 0, 0.3506, 0.058], ["Ga", "4c", 0, 0.7792, 0.25]]}}, "values": {"formation_energy_eV_per_atom": -0.285, "energy_above_hull_meV_per_atom": 6, "cohesive_energy_eV_per_atom": 2.3, "band_gap_eV": 0.0, "states_at_fermi_level_per_eV_per_atom": 0.48, "unenhanced_sommerfeld_coefficient_mJ_per_K2_per_mol_of_atoms": 1.13, "density_g_per_cm3": 3.23, "volume_Å3_per_atom": 26.46, "magnetic_order": "none", "dimensions_of_bonding": 3, "is_polar": false, "nearest_neighbours_Å": {"Mg–Ga": 2.85, "Sr–Ga": 3.29}, "neighbours": {"Sr": "3 Ga (1 at 3.29 and 2 at 3.41 Å), 10 Mg (4 at 3.52, 2 at 3.64 and 4 at 3.72 Å) and 2 Sr at 4.22 Å", "Mg": "3 Ga (1 at 2.85 and 2 at 2.86 Å), 4 Mg (1 at 3.04, 2 at 3.33 and 1 at 3.70 Å) and 5 Sr (2 at 3.52, 1 at 3.64 and 2 at 3.72 Å)", "Ga": "6 Mg (2 at 2.85 and 4 at 2.86 Å) and 3 Sr (1 at 3.29 and 2 at 3.41 Å)"}, "lowest_mixture_of_other_formulas": [{"formula": "SrMgGa", "space_group": "P4/nmm", "share_of_atoms": 0.574, "formation_energy_eV_per_atom": -0.382, "structure_is_from": "Alexandria"}, {"formula": "Sr2Mg17", "space_group": "P6_3/mmc", "share_of_atoms": 0.279, "formation_energy_eV_per_atom": -0.053, "structure_is_from": "the Materials Project"}, {"formula": "SrMg2Ga2", "space_group": "I4/mmm", "share_of_atoms": 0.147, "formation_energy_eV_per_atom": -0.39, "structure_is_from": "OQMD"}], "energy_above_that_mixture_meV_per_atom": 6}, "notes_on_the_results": {"notes": ["The relaxed crystal is itself among the listed phases, one from Alexandria.", "No moments survive from a start with parallel spins."]}, "run_times": {"relaxation_and_ground_state": ["The learned potential PET-MAD, first guess at the structure, which DFT may not use (8 atoms): 13 s on 4 vCPUs (AMD EPYC).", "r²SCAN single point, 4 runs (8 atoms): from 10 s (162 k-points, light settings) to 17 s (480 k-points) on 4 vCPUs (AMD EPYC), summing to 56 s.", "r²SCAN relaxation, 2 runs (8 atoms, 5 steps): 10 s (240 k-points) and 12 s (480 k-points) on 16 vCPUs (AMD EPYC).", "r²SCAN single point with band energies (8 atoms, 240 k-points, bands at 172 k-points): 10 s on 16 vCPUs (AMD EPYC).", "Together these used 13 vCPU-minutes."]}}